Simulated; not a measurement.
{"formula": "Al2Se3", "space_group": "Cc", "property": "large polarons", "method": {"name": "r²SCAN+rVV10, by Fröhlich's model and Feynman's solution of it, from the band masses, the Born charges and the vibrations at Γ, with the response to a field in r²SCAN", "program": "dft", "known_error": "In our tests on six simple semiconductors and halides, the electrons' coupling lay within 20% of the value that follows from measurements in five (listed by Devreese, arXiv:cond-mat/0004497) and was half of it in CuCl (whose measured phonon we took from memory), and holes, edges of d or f bands and compounds of Pb, Bi or Po weren't tested."}, "notes": ["Spin–orbit coupling is left out. Where an edge is made of the levels of Se, other than s levels, it can change that carrier's mass severalfold, and the other values change with the mass.", "Masses are in electron masses, at the polar phonons' energy from each band edge, and α is the Fröhlich coupling. The model leaves out short-range forces, which can trap a carrier whatever its α.", "Here k is in the reciprocal vectors of the cell that is given.", "The remaining notes are on the crystal's structure and ground state.", "A crystal with this formula and space group has been made, but this one began from another, predicted structure, and needn't have the same arrangement of atoms.", "The gap in r²SCAN+rVV10 is typically 20 to 30% too narrow, by our tests."], "caution": "The crystal's structure or ground state is in some doubt; see the notes after the results.", "structure": {"cell": {"a": 6.68, "b": 11.725, "c": 6.656, "beta": 108.64}, "sites": [["Al", "4a", 0, 0.0847, 0], ["Al", "4a", 0.0314, 0.2525, 0.5026], ["Se", "4a", 0.1352, 0.4152, 0.3644], ["Se", "4a", 0.1457, 0.2542, 0.8877], ["Se", "4a", 0.1586, 0.0792, 0.3837]], "relaxed_in": "r²SCAN+rVV10", "starting_structure": "a calculated one from the Alexandria database"}, "values": {"electron_frohlich_coupling": 0.71, "electron_polaron_binding_meV": 28, "electron_polaron_mass_m_e": 0.43, "hole_frohlich_coupling": null, "hole_polaron_binding_meV": null, "hole_polaron_mass_m_e": null, "mean_longitudinal_polar_phonon_meV": 39}, "ground_state": {"method": "r²SCAN+rVV10", "program": "dft", "energy_above_hull_meV_per_atom": 5, "magnetic_order": "none"}, "notes_on_the_results": {"notes": ["ε∞ is 5.50 and ε₀ is 8.10, and 1/ε∞ − 1/ε₀, as a mean over directions, is 0.0581. The longitudinal polar modes that screen most lie between 13 and 54 meV. One mean stands for them only roughly.", "Electrons, at the zone-boundary point k = (0, 1, 0): the conductivity mass is 0.38, and α uses ⟨√m⟩² = 0.40. Summed over the polar modes, α is 0.71, and with a mean phonon of 39 meV the length √(ħ/2mω) is 15.7 Å. The polaron is bound by 27.9 meV, and its mass is 0.43. Another valley at a point near k = (0.5, 0.5, −0.5), 0.07 eV further from the gap, is left out.", "Holes, at the zone-boundary point k = (0, 1, 0): the conductivity mass is 1.1, and α uses ⟨√m⟩² = 1.4. Summed over the polar modes, α is 1.32, and with a mean phonon of 40 meV the length √(ħ/2mω) is 8.2 Å. The polaron is bound by 53.2 meV, and its mass is 1.6. With the band's anisotropy, the coupling is taken to add to the polaron's mass as α = 1.73 would in a round band. By direction and band, the masses run from about 0.55 to 5.7 or more, so one mass stands for them only roughly. None of these numbers for the holes counts as a value, since in r²SCAN+rVV10 another valley at Γ, or a flat stretch of the band, lies within 0.05 eV of their edge, and the model leaves that out.", "The remaining notes are on the crystal's structure and ground state.", "The crystal lies 5 meV per atom above another structure of this formula, one built by analogy with a form of GaCrSe₃, in space group Pnma."]}, "run_times": {"this_property": ["r²SCAN+rVV10 finite-difference Γ-point phonons with their ground state (10 atoms, 4×4×4 k-mesh): 3.7 min on 16 vCPUs (Intel Xeon).", "r²SCAN DFPT permittivity and Born charges with their ground state (10 atoms, 4×4×4 k-mesh, further k-points of its own for the field's response): 52 s on 16 vCPUs (Intel Xeon).", "r²SCAN+rVV10 single point with band energies (10 atoms, 36 k-points, bands at 105 k-points): 20 s on 16 vCPUs (Intel Xeon).", "r²SCAN+rVV10 single point with band energies, 5 runs (10 atoms, 36 k-points): from 17 s to 32 s (both of those: bands at 25 k-points) on 4 vCPUs (Intel Xeon), summing to 1.8 min.", "Together these used 86 vCPU-minutes."]}}